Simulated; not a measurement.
{"formula": "Rb2Mg3SiAs4", "space_group": "C222", "property": "band gap under pressure", "method": {"name": "r²SCAN+rVV10, from cells of slightly less and more volume with the shape and atoms relaxed, at 0 K", "program": "dft", "known_error": "In our tests of r²SCAN on nine mostly stiff crystals without moments, the gap's dE/d ln V was on average 1.0 eV from the measured one and its dE/dP 7 meV per GPa, though a soft crystal's error per GPa can be many times that."}, "notes": ["The remaining notes are on the crystal's structure and ground state.", "The gap in r²SCAN+rVV10 is typically 20 to 30% too narrow, by our tests."], "caution": "Some of these results are doubtful; see the notes after them.", "values": {"gap_slope_with_pressure_meV_per_GPa": 22.9, "gap_slope_with_log_volume_eV": -0.61, "least_direct_gap_slope_with_log_volume_eV": -2.12, "hydrostatic_bulk_modulus_GPa": 26.5}, "structure": {"cell": {"a": 6.068, "b": 14.427, "c": 6.06}, "sites": [["Rb", "4k", 0.25, 0.25, 0.2513], ["Mg", "2a", 0, 0, 0], ["Mg", "2b", 0, 0.5, 0], ["Mg", "2c", 0.5, 0, 0.5], ["Si", "2d", 0, 0, 0.5], ["As", "8l", 0.2268, 0.1017, 0.7268]], "relaxed_in": "r²SCAN+rVV10", "starting_structure": "a calculated one, made by putting other elements into a structure from the Materials Project or the Crystallography Open Database and relaxing it with the learned potential PET-OMat"}, "ground_state": {"method": "r²SCAN+rVV10", "program": "dft", "energy_above_hull_meV_per_atom": 0, "band_gap_eV": 1.35, "magnetic_order": "none"}, "notes_on_the_results": {"notes": ["With 2% less and more volume (steps of 0.02 in ln V), and the shape and atoms relaxed, the pressure changes by +0.56 and −0.50 GPa, which is a bulk modulus of 26.5 GPa. Each 1% of volume changes a by 0.21%, b by 0.56% and c by 0.24%.", "The r²SCAN+rVV10 gap changes by +12 meV when squeezed and by −13 meV when stretched, so dE/d ln V is −0.61 eV and dE/dP is 22.9 meV per GPa.", "The least direct gap changes by +43 meV when squeezed and by −42 meV when stretched, so its dE/d ln V is −2.12 eV and its dE/dP is 80.1 meV per GPa.", "A slope of under 1 eV in the volume is within the method's error, so even its sign is unsure."]}, "run_times": {"this_property": ["r²SCAN+rVV10 relaxation in a fixed cell, 6 runs (10 atoms, 144 k-points): from 16 s (4 steps) to 23 s (3 steps) on 16 vCPUs (Intel Xeon), summing to 1.9 min.", "r²SCAN+rVV10 single point with band energies, 3 runs (10 atoms, 36 k-points, bands at 31 k-points): 20 s each on 4 vCPUs (Intel Xeon), summing to 60 s.", "Together these used 35 vCPU-minutes."]}}